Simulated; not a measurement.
{"formula": "BaMg5Si2", "space_group": "Immm", "property": "relaxed structure and formation energy", "method": {"name": "r²SCAN", "program": "dft", "known_error": "On alloys and other crystals with few anions or none in our tests, it missed measured formation enthalpies by 0.05 eV per atom and volumes by 1.5% on average. Its competing phases and elements may have used one too. Put on one zero, their energies agreed within 0.13 meV per atom in nine of ten, but about one magnetic run in fifty ended in another state."}, "notes": ["A learned potential took the relaxation's first steps, and DFT finished it. No distortion of lower symmetry was looked for, except any that an order of spins or orbitals brings, so the crystal may be unstable against one.", "The hull is built from a list of measured and predicted phases of these elements, in the same method. Most of those were relaxed by a learned potential and then loosely by DFT, which in a few left the potential's cell as it was.", "The states at the Fermi level are averaged over about 0.1 eV.", "A label such as Mg1 counts that element's sites, in the structure's order.", "The formation energy is relative to bcc Ba, hcp Mg and diamond Si.", "Our list of phases has no other structure of this formula, so none was compared."], "structure": {"cell": {"a": 4.369, "b": 8.048, "c": 10.861}, "sites": [["Ba", "2a", 0, 0, 0], ["Mg", "2d", 0.5, 0, 0.5], ["Mg", "8l", 0, 0.1839, 0.3476], ["Si", "4j", 0.5, 0, 0.2501]], "relaxed_in": "r²SCAN", "before_relaxation": {"source": "a calculated one from the Alexandria database", "space_group": "Immm", "cell": {"a": 4.381, "b": 8.089, "c": 10.867}, "sites": [["Ba", "2a", 0, 0, 0], ["Mg", "2d", 0.5, 0, 0.5], ["Mg", "8l", 0, 0.1848, 0.3477], ["Si", "4j", 0.5, 0, 0.25]]}}, "values": {"formation_energy_eV_per_atom": -0.244, "energy_above_hull_meV_per_atom": 20, "cohesive_energy_eV_per_atom": 2.74, "band_gap_eV": 0.0, "states_at_fermi_level_per_eV_per_atom": 0.22, "unenhanced_sommerfeld_coefficient_mJ_per_K2_per_mol_of_atoms": 0.52, "density_g_per_cm3": 2.74, "volume_Å3_per_atom": 23.87, "magnetic_order": "none", "dimensions_of_bonding": 3, "is_polar": false, "nearest_neighbours_Å": {"Mg–Si": 2.71, "Ba–Si": 3.49}, "neighbours": {"Ba": "4 Si at 3.49 Å and 14 Mg (8 at 3.74, 2 at 4.02 and 4 at 4.06 Å)", "Mg1": "2 Si at 2.71 Å (180° apart), 8 Mg at 3.12 Å and 2 Ba at 4.02 Å", "Mg2": "3 Si (1 at 2.76 and 2 at 2.84 Å), 6 Mg at 2.96 to 3.31 Å and 2 Ba at 3.74 Å", "Si": "7 Mg (1 at 2.71, 2 at 2.76 and 4 at 2.84 Å) and 2 Ba at 3.49 Å"}, "lowest_mixture_of_other_formulas": [{"formula": "Ba5Mg19Si12", "space_group": "P-62m", "share_of_atoms": 0.643, "formation_energy_eV_per_atom": -0.332, "structure_is_by_analogy": true}, {"formula": "Mg", "share_of_atoms": 0.25}, {"formula": "BaMgSi", "space_group": "P4/nmm", "share_of_atoms": 0.107, "formation_energy_eV_per_atom": -0.477, "structure_is_from": "the Materials Project"}], "energy_above_that_mixture_meV_per_atom": 20}, "notes_on_the_results": {"notes": ["The relaxed crystal is itself among the listed phases, one from Alexandria.", "No moments survive from a start with parallel spins.", "It has no gap, as the valence and conduction bands overlap, by at least 0.31 eV."]}, "run_times": {"relaxation_and_ground_state": ["The learned potential PET-MAD, first guess at the structure, which DFT may not use (8 atoms): 31 s on 4 vCPUs (AMD EPYC).", "r²SCAN single point, 4 runs (8 atoms): from 8 s (192 k-points, light settings) to 15 s (540 k-points) on 4 vCPUs (AMD EPYC), summing to 49 s.", "r²SCAN relaxation (8 atoms, 288 k-points, 6 steps): 13 s on 16 vCPUs (AMD EPYC).", "r²SCAN single point with band energies, 2 runs (8 atoms, 288 k-points): 11 s (bands at 193 k-points) and 15 s (bands at 646 k-points) on 16 vCPUs (AMD EPYC).", "r²SCAN single point with band energies (8 atoms, 288 k-points, bands at 38 k-points): 13 s on 4 vCPUs (AMD EPYC).", "Together these used 17 vCPU-minutes."]}}